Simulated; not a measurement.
{"film": "RuSi", "face": "CsCl-type RuSi(110)", "precursor": "RuCp2", "co_reactants": ["SiH3N(CH3)2"], "abbreviations": {"CpH": "cyclopentadiene, C5H6", "Cp": "cyclopentadienyl, C5H5"}, "about": "A calculated cycle of thermal atomic layer deposition (ALD), in growth on one face of the film itself, so it says nothing of nucleation on another material. Its values are calculated, and use a measurement only where they say so. The precursor and the process may never have been tried, and volatility wasn't calculated. * marks an adsorbed species, (g) a gas and (s) a solid. Formulas show which atoms are joined, and no multiple bonds.", "caveat": "In rev-vdW-DF2's tests of this slab with Cl, CO and an adatom, a finer k-mesh than the energies' moved an energy of adsorption by up to 0.03 eV (1.5%), a wider cell (where the site was the same) by 0.02 eV (1.1%), and more held layers by 0.04 eV (2.2%), where the percentages are of those energies' mean size. The film is taken to be this form of the crystal, though it may grow in another, or be amorphous.", "series": ["Thermal ALD on CsCl-type RuSi(110) with SiH3N(CH3)2, in which the metal's precursor changes", "Thermal ALD on CsCl-type RuSi(110) from RuCp2, in which the co-reactant changes", "Thermal ALD from RuCp2 and SiH3N(CH3)2, in which the film or its face changes"], "conditions": "RuCp2 at 10 Pa for 2 s, then SiH3N(CH3)2 at 100 Pa for 10 s, each followed by 5 s in vacuum.", "method": {"slab": "The slab was cut from the crystal at rev-vdW-DF2's lattice (a = 2.931 Å), and is 6.3 Å thick, with its lowest 50% of atoms held and Ru and Si outermost. In rev-vdW-DF2 it had the lowest surface energy of 8 endings of 5 low-index faces that aren't polar, each in its smallest cell, at chemical potentials midway between those of the film's equilibria with its two neighbouring solids.", "dft": "Plane-wave PAW DFT in our DFT code. Each adsorbed fragment and each step was calculated alone on a slab about 11 to 14 Å wide. Learned potentials proposed poses and paths, and rev-vdW-DF2 gave the structures and the adsorbates' harmonic vibrations. r²SCAN+rVV10, optB88-vdW and RPBE are single points on those. optB88-vdW is close kin to rev-vdW-DF2, so their agreement shows little. RPBE has no dispersion, and can leave a molecule unbound on those structures, which acts as a false barrier to its landing, so its kinetics means little for bulky precursors.", "network": "The steps were listed by rule: the loss of each ligand, the scissions of small fragments, chosen transfers of H and of ligands, and the ways to volatile products. A step outside that list may be faster. A metal complex or silane that any of our cycles doses is taken only in the pose in which it lands, even where a step makes it on the face. Some have a form that is lower by 0.2 to about 2 eV, so such a step can be far too slow. A larger ligand breaks down only by the one or two routes that a rough search with the learned potential PET-MAD found easiest, and takes H in one order. That choice matters: for one Ru precursor, adding other cycles' carbon fragments cut the growth 7 to 600 times, and the precursor's own deposition thousands of times.", "rates": "Harmonic transition-state theory, on the adsorbates' own modes less a saddle's lowest, with those under 50 cm⁻¹ raised to that, and ideal gases with their full entropy. There's no tunnelling, and equivalent paths count once. Diffusion and a molecule's landing in its adsorbed state are assumed to have no barrier. An atom joins or leaves a solid, with no barrier, as a bare adatom. On a flat face a lone one usually lies well above the solid, so the last ligand may leave more easily at a real step or island. A metal atom can also do so with one of the face's O, as at a kink, and in a further run with one halogen. Either can give etching, which may or may not be real. Where DFT's layers of a compound film's own elements, or of Al or Zn, gather into islands, atoms also pass straight between those and the solids, which can speed etching as well as growth, though a step's values are a lone adatom's. Other atoms first have to leave theirs.", "simulation": "Our own mean-field rate equations, with 15 sites a nm² and nothing fitted to measurements, ran from the clean face for up to 100 cycles. Residues can go on building up for thousands, so even a growth that isn't marked as still changing may later fall, or stop. By-products never return, one with a metal, Si or B but no C or H leaves no faster than its vapour pressure in that functional allows (where it isn't also a reactant, and the calculated solids and 100 Pa of O2 can make it up; RPBE's is often many powers of ten above the others', and can give false etching), and the face keeps its structure. In a cycle, residues stay on top and block the face, and a solid that their chemical potentials favour is only noted. The precursor was also run by itself, on the steps that all its cycles on this face share, and once more with its metal's carbides, nitrides, oxides and phosphides free to grow and one atomic layer of the film within reach. Any carbon of its own can also become graphite, with no barrier, in a third such run, and in no other. In those three its own O, and its N except on a nitride, are crowded as its other fragments are. No other solid has a surface of its own, so the model can miss the growth of an oxide that ends a real window. The cycles ended sooner only where they repeated exactly, or were very slow to integrate. Any others are marked as still changing if their deposit varied by over 5% plus 0.005 atoms a nm² in the last 30, unless they swing. A swing's mean can depend on the time steps. The metal and each calculated compound of the film's two elements can grow, with no barrier to nucleation or to mixing, though a bare metal atom reaches a compound only through its pure solid, and one atomic layer of the earlier film can react in each cycle, or in the whole of a reactant's run by itself. Many windows rest on that depth. Si or B that nothing takes up stays adsorbed, so its dose limits itself by assumption. Bare foreign adatoms that are under 1e-20 a site name no solid, unless the face also holds islands of them, or bare carbon chains.", "crowding": "A fragment's binding weakens as in DFT's layers of it, or of one with the same two or more atoms other than H, and steeply beyond the densest, which a small cell can make too sharp for a large ligand. Any other, and NH3, is raised by the layer's spreading pressure times its van der Waals footprint, and if it's volatile by at most its binding. Any attraction in DFT's layers is left out, unless single atoms gather into islands. A gas with a calculated vapour pressure counts as volatile above 1e-4 Pa, a sharp switch that can itself start or stop the growth. Only this cycle's own layers lend their curves, so another cycle on this face may crowd the same fragment differently. A molecule that may lie on top of the layer takes almost no room, so one that evaporates slowly can pile up past a layer. A metal complex's saddle is raised as its reactants are, and any other by the mean of its two sides. There are no hydrogen bonds between unlike species, so NH3 and H2O are hindered too much. In 5678 of our rev-vdW-DF2 calculations of a fragment or a saddle in a layer of another, made after this rule was chosen, the mean rise was 0.52 eV, and 0.80 eV by this rule, whose mean error was 0.50 eV (77% of the rises' mean size). 40% of those layers were of O, CO, Cl or F, and 75% on pure metals. A full layer can jam, since a step's products need their whole size in it, which can give a false lack of growth. Growth can be very sensitive to those sizes: making one residue 7% smaller cut one cycle's a hundredfold, and giving fragments that differ only in H their own sizes, in place of one, moved some onsets by over 200 K, in several functionals alike. The model also assumes that H crowds only H, that bare metal atoms crowd only each other, that a co-reactant's own O, N, halogen, Si, B, Al or Zn species crowd only each other (but for O beside a halide or oxide precursor), and that all the rest crowd each other. In DFT's layers those groups do crowd each other. The assumption stands in for a real layer's defects and for reactions on top of it, so the groups' amounts can add up to more than a real face holds. One further run has a single group. Where a layer was calculated in two cells, and its lone fragment binds more strongly in the wider one than in the narrower, that gain is left out, as is any smaller repulsion."}, "checks_against_measurements": ["This model missed our pass mark against published processes (70% of each outcome right, and temperatures within 50 K, better than guessing their median and 75% in order). So did an earlier version, whose cases guided its changes. It ran at its own doses, on flat faces, and is fitted to no case, but wasn't built blind to any. Growth counted, self-limited or not, at any temperature that the paper tried, unless one foreign solid stayed favoured. The figures are rev-vdW-DF2's. Its new cases are too few for a pass. Of 6 processes that grew the metal, it grew it in 3, but all of those are just old cases with one more dose. In 6 that grew an oxide or a nitride, it grew no metal, but nothing else either. For 7 precursors, its temperatures of decomposition were a mean 219 K from the published ones (42% of the absolute temperature; +162 K with its sign), or 120 K (23%; +40 K) if their carbon can become graphite, against 85 K for guessing their median. Many of the published ones are only upper bounds, and one is disputed. On the old cases, which are no test of the changes, it grew the metal in 19 of the 24 that did (RPBE in 4, and rev-vdW-DF2 in 2 if every adsorbate crowds every other), and wrongly in 3 of the 11 that didn't. It was off by 78 K (16%; +58 K) in 18 lowest reported temperatures of growth, against 47 K for guessing, and by 267 K (50%; +255 K) in 8 of decomposition, or 126 K (24%; +37 K) with graphite, against 86 K. Temperatures outside 50 to 650 °C count as those ends, and without graphite 9 of the 15 precursors didn't decompose below 650 °C. Most of the processes that grew the metal burn the ligands of Ru, Rh or Ir, and none confirms the model's growth from a chloride, or of a silicide or an aluminide.", "Against the tabulated enthalpies of 26 whole reactions of 12 precursors (halides, carbonyls and RuO₄), for each molecule of precursor, the mean absolute error was 1.57 eV (47% of the mean size) in rev-vdW-DF2, 1.59 (47%) in r²SCAN+rVV10, 1.94 (57%) in optB88-vdW and 1.76 (52%) in RPBE. Every one was too far uphill in every method, so the methods' spread doesn't show this error. VASP repeated three of them in all but RPBE, and was a further 0.05 to 0.36 eV uphill (2% to 13% of the error). In rev-vdW-DF2, 93 differences between them of over 0.3 eV (5.1 on average) were 15% off, and 95% had the right sign. So rev-vdW-DF2 missed our pass mark (0.5 eV and 15%). For 3 that burn two precursors' ligands, the mean absolute error was 5.53 eV (8.9% of the mean size) in rev-vdW-DF2, 4.46 (7.1%) in r²SCAN+rVV10, 5.67 (9.1%) in optB88-vdW and 4.88 (7.8%) in RPBE. So rev-vdW-DF2 missed our pass mark (the same).", "Against 15 barriers of small molecules on Ru, Rh, Ir and NiAl, derived from measurements (three are those of functionals that match molecular beams, one of them RPBE), the mean absolute error was 0.41 eV (46% of the mean size) in rev-vdW-DF2, 0.50 (55%) in r²SCAN+rVV10, 0.35 (39%) in optB88-vdW and 0.16 (18%) in RPBE. On average rev-vdW-DF2 put the 7 from the gas 0.56 eV (77%) too low, the 5 splittings on the surface 0.29 eV (31%) too low and the 3 recombinations 0.28 eV (22%) too high. In rev-vdW-DF2, 29 differences between them of over 0.2 eV (0.87 on average) were 58% off, and 86% had the right sign. So rev-vdW-DF2 missed our pass mark (0.2 eV and 25%, with differences under 50% off and 85% right in sign). RPBE met it. Trends between faces are barely tested. No measured case had a halogen, a precursor or a large ligand, or was on Mo or a silicide.", "Against 9 binding energies of H, O and small molecules on Ru, Rh and Ir, derived from measurements, the mean absolute error was 0.33 eV (29% of the mean size) in rev-vdW-DF2, 0.49 (43%) in r²SCAN+rVV10, 0.33 (29%) in optB88-vdW and 0.29 (25%) in RPBE. In rev-vdW-DF2, all of them were too strong. RPBE's error is mostly that of NH₃ and two alkanes, which it binds too weakly or not at all. In rev-vdW-DF2, 7 differences between them of over 0.2 eV (0.61 on average) were 25% off, and 100% had the right sign. So rev-vdW-DF2 missed our pass mark (0.2 eV and 25%, with differences under 50% off and 85% right in sign). Trends between faces are barely tested. No measured case had a halogen, a precursor or a large ligand, or was on Mo or a compound."], "this_network": {"fragments": 82, "steps": {"with a saddle": 115, "with no saddle on their lowest proposed path": 1, "with an estimated top": 2}, "layers": 17}, "how_steps_are_given": "Each functional's list is the reaction energy and the barrier (electronic, in eV), and log10 of the rate constant per second at 200, 300 and 400 °C. All are for the bare face, and count from reactants that lie apart, so crowding changes them. A rate is the constant times each reactant's coverage, and a landing's is for one site at its dose's pressure. The bonds and the prefactor are rev-vdW-DF2's, and the prefactor goes with the electronic barrier at 300 °C. The lists of fastest steps rank only scissions, chosen transfers and desorption, and not additions or most other reverse steps, which may be faster.", "cycle": {"simulation": "rev-vdW-DF2's at 475 °C", "outcome": "self-limited growth, off the film's composition, with solid C favoured", "its last cycle's balance for each Ru atom, to two figures, without traces but with side reactions, which an endless supply of gas can make huge": "RuCp2(g) + 1.5 SiH3N(CH3)2(g) → 0.5 Ru2Si3(s) + 1.5 CH3NCH2(g) + 5 C2H2(g) + 3 H2(g)", "route": "One closed route along that cycle's net flows, for one unit of Ru2Si3. Others run beside it, so its net reaction needn't be the balance.", "net": {"reaction": "2 RuCp2(g) + 3 SiH3N(CH3)2(g) → Ru2Si3(s) + 3 CH3NCH2(g) + 10 C2H2(g) + 6 H2(g)", "electronic energy, and free energy at 200, 300 and 400 °C with each gas at 1 bar, in eV": {"rev-vdW-DF2": [22.0, 10.27, 8.15, 6.01], "r²SCAN+rVV10": [23.65, 11.92, 9.8, 7.66], "optB88-vdW": [21.69, 9.96, 7.83, 5.69], "RPBE": [20.0, 8.27, 6.15, 4.0]}, "agreement": "The functionals agree on the sign at 300 °C, where they differ by up to 3.65 eV, or 46% of its mean size.", "by_other_methods": {"about": "Enthalpy at 298 K, partly from measurement. The gases and the solid's free atoms are in each method, in Gaussians, with rev-vdW-DF2's vibrations. The atoms condense by their elements' measured enthalpies of sublimation (CRC Handbook, 2000), and a compound forms from its elements in rev-vdW-DF2. It has no spin–orbit coupling, whose lowering of a heavy atom would put deposition further downhill. No rate or simulation uses it. Against the tabulated enthalpies of 12 reductions of gaseous halides and oxides by H₂, the mean absolute error was 0.46 eV (20% of the mean size) in ωB97M-V, 0.55 (23%) in ωB97M(2) and 0.35 (15%) in CCSD(T). So ωB97M-V missed our pass mark (0.5 eV and 15%). On the 26 reactions by which the slabs' methods were checked, the mean absolute error was 0.72 eV (21% of the mean size) in ωB97M-V, 0.85 (25%) in ωB97M(2) and 0.32 (9.4%) in CCSD(T). On the 3 that burn ligands, the mean absolute error was 1.68 eV (2.7% of the mean size) in ωB97M-V, 1.68 (2.7%) in ωB97M(2) and 0.32 (2.1%) in CCSD(T) (on the 1 that gave a value). No scored case had Rh or Ir.", "enthalpy_at_25_°C_eV": {"CCSD(T)": 19.43, "ωB97M-V": 20.08, "ωB97M(2)": 21.09}}}, "doses": [{"dose": "RuCp2", "sum": "2 RuCp2(g) + 2 C2* + 3 Si* → Ru2Si3(s) + 6 C2H2(g) + 4 CHCHC*", "steps": [{"step": "RuCp2(g) → RuCp2*", "times": "2", "rev-vdW-DF2": [-0.57, 0.0, 3.7, 3.7, 3.6], "r²SCAN+rVV10": [-0.71, 0.0, 3.7, 3.7, 3.6], "optB88-vdW": [-0.64, 0.0, 3.7, 3.7, 3.6], "RPBE": [0.42, 0.42, -4.5, -3.5, -2.7]}, {"step": "RuCp2* → Ru(cyclo[CCHCHCHCH])(Cp)* + H*", "times": "2", "rev-vdW-DF2": [-0.98, 0.32, 9.9, 10.3, 10.6], "r²SCAN+rVV10": [-0.97, 0.37, 9.4, 9.9, 10.2], "optB88-vdW": [-0.88, 0.39, 9.1, 9.6, 10.0], "RPBE": [0.08, 0.67, 6.2, 7.2, 8.0], "bonds_at_the_saddle": "C–H 1.57 Å", "log10_prefactor": 13.1}, {"step": "Ru(cyclo[CCHCHCHCH])(Cp)* → Ru(Cp)* + cyclo[CCHCHCHCH]*", "times": "2", "rev-vdW-DF2": [0.43, 1.12, 1.3, 3.3, 4.8], "r²SCAN+rVV10": [0.37, 1.12, 1.3, 3.4, 4.8], "optB88-vdW": [0.37, 1.09, 1.6, 3.6, 5.0], "RPBE": [0.26, 0.97, 2.9, 4.7, 5.9], "bonds_at_the_saddle": "Ru–C 3.26 Å", "log10_prefactor": 13.2}, {"step": "Ru(Cp)* → Ru(cyclo[CCHCHCHCH])* + H*", "times": "2", "rev-vdW-DF2": [0.67, 1.44, -1.7, 0.7, 2.4], "r²SCAN+rVV10": [0.72, 1.54, -2.8, -0.2, 1.6], "optB88-vdW": [0.79, 1.6, -3.4, -0.7, 1.2], "RPBE": [0.98, 1.73, -4.8, -1.9, 0.2], "bonds_at_the_saddle": "C–H 1.74 Å", "log10_prefactor": 13.3}, {"step": "Ru(cyclo[CCHCHCHCH])* → Ru* + cyclo[CCHCHCHCH]*", "times": "2", "note": "Its lowest proposed path only rose, with no saddle, so the barrier is a lower bound for that path.", "rev-vdW-DF2": [1.29, 1.74, -4.7, -1.5, 0.7], "r²SCAN+rVV10": [1.18, 1.79, -5.2, -1.9, 0.4], "optB88-vdW": [1.15, 1.6, -3.2, -0.3, 1.8], "RPBE": [1.38, 1.75, -4.8, -1.6, 0.7], "log10_prefactor": 13.8}, {"step": "cyclo[CCHCHCHCH]* → CHCHCHCHC*", "times": "4", "rev-vdW-DF2": [0.21, 1.29, -0.3, 2.0, 3.7], "r²SCAN+rVV10": [0.17, 1.36, -1.0, 1.5, 3.2], "optB88-vdW": [0.01, 1.35, -0.9, 1.6, 3.3], "RPBE": [0.22, 1.38, -1.2, 1.3, 3.1], "bonds_at_the_saddle": "C–C 2.08 Å", "log10_prefactor": 13.4}, {"step": "CHCHCHCHC* → CHCHCHC* + CH*", "times": "4", "rev-vdW-DF2": [0.71, 1.14, 1.1, 3.1, 4.6], "r²SCAN+rVV10": [0.69, 1.22, 0.2, 2.4, 3.9], "optB88-vdW": [0.98, 1.41, -1.8, 0.7, 2.5], "RPBE": [1.12, 1.35, -1.2, 1.2, 2.9], "bonds_at_the_saddle": "C–C 1.98 Å", "log10_prefactor": 13.1}, {"step": "CHCHCHC* → CHCHC* + CH*", "times": "4", "rev-vdW-DF2": [0.31, 1.54, -2.5, 0.2, 2.1], "r²SCAN+rVV10": [0.36, 1.6, -3.2, -0.3, 1.7], "optB88-vdW": [0.23, 1.63, -3.5, -0.6, 1.5], "RPBE": [0.34, 1.57, -2.8, 0.0, 1.9], "bonds_at_the_saddle": "C–C 2.14 Å", "log10_prefactor": 13.7}, {"step": "CH* → C* + H*", "times": "4", "rev-vdW-DF2": [0.42, 1.08, 3.0, 4.8, 6.1], "r²SCAN+rVV10": [0.34, 1.17, 2.0, 4.0, 5.4], "optB88-vdW": [0.44, 1.0, 3.9, 5.5, 6.7], "RPBE": [0.61, 1.19, 1.8, 3.8, 5.2], "bonds_at_the_saddle": "C–H 1.75 Å", "log10_prefactor": 14.3}, {"step": "C2* + H* → CHC*", "times": "2", "rev-vdW-DF2": [-0.86, 0.71, 5.2, 6.5, 7.4], "r²SCAN+rVV10": [-0.96, 0.75, 4.8, 6.1, 7.1], "optB88-vdW": [-0.74, 0.66, 5.7, 6.9, 7.7], "RPBE": [-0.86, 0.74, 4.8, 6.2, 7.1], "bonds_at_the_saddle": "C–H 1.50 Å", "log10_prefactor": 12.7}, {"step": "CH* + C* → CHC*", "times": "4", "rev-vdW-DF2": [-0.48, 1.02, 2.3, 4.2, 5.5], "r²SCAN+rVV10": [-0.46, 1.08, 1.7, 3.7, 5.1], "optB88-vdW": [-0.44, 1.07, 1.8, 3.8, 5.2], "RPBE": [-0.8, 0.95, 3.0, 4.8, 6.0], "bonds_at_the_saddle": "C–C 1.97 Å", "log10_prefactor": 13.2}, {"step": "CHC* + H* → C2H2*", "times": "6", "rev-vdW-DF2": [-0.38, 0.8, 4.3, 5.7, 6.8], "r²SCAN+rVV10": [-0.42, 0.88, 3.4, 5.0, 6.2], "optB88-vdW": [-0.45, 0.82, 4.1, 5.6, 6.6], "RPBE": [-0.46, 0.81, 4.2, 5.7, 6.7], "bonds_at_the_saddle": "C–H 1.57 Å", "log10_prefactor": 12.8}, {"step": "C2H2* → C2H2(g)", "times": "6", "rev-vdW-DF2": [1.87, 1.87, -1.9, 1.5, 3.8], "r²SCAN+rVV10": [2.08, 2.08, -4.2, -0.4, 2.2], "optB88-vdW": [1.77, 1.77, -0.8, 2.3, 4.5], "RPBE": [1.11, 1.11, 6.2, 8.1, 9.5], "log10_prefactor": 17.9}, {"step": "Ru* → Ru(s)", "times": "2", "reaction_energy_eV": {"rev-vdW-DF2": -1.86, "r²SCAN+rVV10": -1.65, "optB88-vdW": -1.77, "RPBE": -1.63}}, {"step": "2/3 Ru(s) + Si* → 1/3 Ru2Si3(s)", "times": "3", "reaction_energy_eV": {"rev-vdW-DF2": -1.12, "r²SCAN+rVV10": -1.31, "optB88-vdW": -1.09, "RPBE": -1.26}}]}, {"dose": "SiH3N(CH3)2", "sum": "3 SiH3N(CH3)2(g) + 4 CHCHC* → 3 CH3NCH2(g) + 4 C2H2(g) + 6 H2(g) + 2 C2* + 3 Si*", "steps": [{"step": "SiH3N(CH3)2(g) → SiH3N(CH3)2*", "times": "3", "rev-vdW-DF2": [-2.11, 0.0, 5.0, 4.9, 4.9], "r²SCAN+rVV10": [-2.32, 0.0, 5.0, 4.9, 4.9], "optB88-vdW": [-1.94, 0.0, 5.0, 4.9, 4.9], "RPBE": [-0.89, 0.0, 5.0, 4.9, 4.9]}, {"step": "SiH3N(CH3)2* → SiH2N(CH3)2* + H*, with no saddle by assumption", "times": "3", "note": "Many starts of SiH3N(CH3)2* fell apart as they relaxed on the learned potential PET-MAD, so the simulation lets it split and rejoin with no saddle, beside any path that has one. DFT didn't test that.", "reaction_energy_eV": {"rev-vdW-DF2": -0.07, "r²SCAN+rVV10": -0.03, "optB88-vdW": -0.1, "RPBE": -0.06}}, {"step": "SiH2N(CH3)2* → SiHN(CH3)2* + H*", "times": "3", "rev-vdW-DF2": [0.17, 0.48, 9.1, 9.9, 10.5], "r²SCAN+rVV10": [0.23, 0.59, 8.0, 9.0, 9.7], "optB88-vdW": [0.16, 0.49, 9.0, 9.9, 10.5], "RPBE": [0.18, 0.51, 8.8, 9.7, 10.3], "bonds_at_the_saddle": "Si–H 3.47 Å", "log10_prefactor": 14.2}, {"step": "SiHN(CH3)2* → SiN(CH3)2* + H*", "times": "3", "rev-vdW-DF2": [0.06, 0.4, 11.3, 11.9, 12.4], "r²SCAN+rVV10": [-0.03, 0.36, 11.7, 12.3, 12.7], "optB88-vdW": [0.17, 0.53, 9.9, 10.8, 11.4], "RPBE": [-0.24, 0.12, 13.0, 13.1, 13.1], "bonds_at_the_saddle": "Si–H 3.39 Å", "log10_prefactor": 15.4}, {"step": "SiN(CH3)2* → N(CH3)2* + Si*", "times": "3", "rev-vdW-DF2": [1.07, 1.23, -0.7, 1.5, 3.1], "r²SCAN+rVV10": [1.25, 1.48, -3.3, -0.6, 1.3], "optB88-vdW": [1.01, 1.1, 0.7, 2.7, 4.1], "RPBE": [1.55, 1.55, -4.1, -1.2, 0.8], "bonds_at_the_saddle": "N–Si 2.65 Å", "log10_prefactor": 12.4}, {"step": "N(CH3)2* → CH3NCH2* + H*", "times": "3", "rev-vdW-DF2": [0.12, 0.7, 6.3, 7.4, 8.2], "r²SCAN+rVV10": [0.69, 6.5, 7.6, 8.3], "optB88-vdW": [0.24, 0.87, 4.6, 6.0, 7.0], "RPBE": [0.3, 0.89, 4.4, 5.8, 6.9], "bonds_at_the_saddle": "C–H 1.55 Å", "log10_prefactor": 13.6}, {"step": "CH3NCH2* → CH3NCH2(g)", "times": "3", "rev-vdW-DF2": [1.27, 1.27, 5.5, 7.7, 9.2], "r²SCAN+rVV10": [1.37, 1.37, 4.4, 6.8, 8.4], "optB88-vdW": [1.24, 1.24, 5.9, 8.0, 9.4], "RPBE": [0.24, 0.24, 13.0, 13.1, 13.1], "log10_prefactor": 18.8}, {"step": "CHCHC* → CHC* + CH*", "times": "4", "rev-vdW-DF2": [0.96, 1.49, -1.6, 1.1, 2.9], "r²SCAN+rVV10": [0.94, 1.5, -1.7, 1.0, 2.9], "optB88-vdW": [1.07, 1.61, -2.8, 0.1, 2.1], "RPBE": [1.08, 1.64, -3.2, -0.2, 1.8], "bonds_at_the_saddle": "C–C 2.09 Å", "log10_prefactor": 14.2}, {"step": "CH* → C* + H*", "times": "4", "values": "as above"}, {"step": "CHC* + H* → C2H2*", "times": "4", "values": "as above"}, {"step": "C2H2* → C2H2(g)", "times": "4", "values": "as above"}, {"step": "2 C* → C2*", "times": "2", "note": "Its top isn't a converged saddle, but is held where a learned potential's was.", "rev-vdW-DF2": [-0.04, 0.5, 2.7, 4.3], "r²SCAN+rVV10": [0.17, 1.46, -2.1, 0.6, 2.5], "optB88-vdW": [-0.14, 1.2, 0.7, 2.9, 4.4], "RPBE": [-0.55, 1.02, 2.6, 4.4, 5.7], "log10_prefactor": 13.4}, {"step": "2 H* → H2*", "times": "6", "rev-vdW-DF2": [0.1, 0.2, 10.9, 11.2, 11.5], "r²SCAN+rVV10": [0.07, 0.17, 11.2, 11.5, 11.7], "optB88-vdW": [0.12, 0.24, 10.4, 10.8, 11.2], "RPBE": [0.05, 0.16, 11.3, 11.6, 11.8], "bonds_at_the_saddle": "H–H 1.32 Å", "log10_prefactor": 12.9}, {"step": "H2* → H2(g)", "times": "6", "rev-vdW-DF2": [0.35, 0.35, 11.5, 12.1, 12.4], "r²SCAN+rVV10": [0.48, 0.48, 10.1, 10.9, 11.4], "optB88-vdW": [0.26, 0.26, 12.5, 12.8, 13.1], "RPBE": [13.0, 13.1, 13.1], "log10_prefactor": 15.1}]}]}, "competing_reactions": {"fastest_steps_of_each_reactant_and_ligand": {"RuCp2*": [{"step": "RuCp2* → RuCp2(g)", "rev-vdW-DF2": [0.57, 0.57, 10.6, 11.5, 12.1], "r²SCAN+rVV10": [0.71, 0.71, 9.1, 10.2, 11.0], "optB88-vdW": [0.64, 0.64, 9.8, 10.8, 11.5], "RPBE": [-0.42, 0.0, 13.0, 13.1, 13.1], "log10_prefactor": 16.5}, {"step": "RuCp2* + H* → Ru(Cp)* + CpH*", "note": "Its top isn't a converged saddle, but is held where a learned potential's was.", "rev-vdW-DF2": [-1.2, 10.8, 11.0, 11.1], "r²SCAN+rVV10": [-1.22, 0.19, 10.1, 10.4, 10.7], "optB88-vdW": [-1.11, 0.08, 11.4, 11.5, 11.6], "RPBE": [-0.4, 0.08, 11.3, 11.4, 11.5], "log10_prefactor": 12.1}, {"step": "RuCp2* → Ru(cyclo[CCHCHCHCH])(Cp)* + H*", "values": "as above"}], "SiH3N(CH3)2*": [{"step": "SiH3N(CH3)2* → SiH2N(CH3)2* + H*, with no saddle by assumption", "values": "as above"}, {"step": "SiH3N(CH3)2* → SiH2N(CH3)2* + H*", "rev-vdW-DF2": [-0.07, 12.0, 12.2, 12.3], "r²SCAN+rVV10": [-0.03, 0.17, 11.6, 11.9, 12.1], "optB88-vdW": [-0.1, 0.11, 12.3, 12.4, 12.5], "RPBE": [-0.06, 0.16, 11.8, 12.0, 12.1], "bonds_at_the_saddle": "Si–H 2.74 Å", "log10_prefactor": 13.4}, {"step": "SiH3N(CH3)2* → N(CH3)2* + SiH3*", "rev-vdW-DF2": [0.64, 1.11, 2.0, 4.0, 5.4], "r²SCAN+rVV10": [0.72, 1.15, 1.6, 3.6, 5.1], "optB88-vdW": [0.55, 1.02, 2.9, 4.8, 6.0], "RPBE": [0.62, 1.11, 2.0, 4.0, 5.4], "bonds_at_the_saddle": "N–Si 3.60 Å", "log10_prefactor": 13.7}, {"step": "SiH3N(CH3)2* → SiH3N(CH3)2(g)", "rev-vdW-DF2": [2.11, 2.11, -3.1, 0.7, 3.4], "r²SCAN+rVV10": [2.32, 2.32, -5.4, -1.2, 1.8], "optB88-vdW": [1.94, 1.94, -1.3, 2.2, 4.6], "RPBE": [0.89, 0.89, 10.0, 11.5, 12.5], "log10_prefactor": 19.3}], "(Cp)*": [{"step": "(Cp)* → cyclo[CCHCHCHCH]* + H*", "rev-vdW-DF2": [0.36, 1.13, 3.2, 5.1, 6.5], "r²SCAN+rVV10": [0.33, 1.17, 2.9, 4.9, 6.2], "optB88-vdW": [0.3, 1.15, 3.1, 5.0, 6.4], "RPBE": [0.35, 1.02, 4.4, 6.1, 7.3], "bonds_at_the_saddle": "C–H 1.70 Å", "log10_prefactor": 15.1}]}, "the_precursor_alone": {"about": "One dose and purge of the precursor on the clean face at 400 °C, in rev-vdW-DF2's simulation.", "gases_given_off_less_taken_up_per_nm2": {"H2(g)": 3.0, "RuCp2(g)": -1.4, "C2H2(g)": 0.8}, "left_on_each_nm2": {"CHCHC*": 3.1, "C2*": 1.4, "CHC*": 0.11, "cyclo[CCHCHCHCH]*": 0.074}, "one_of_its_routes": "3 RuSi(s) + RuCp2(g) → Ru4Si3(s) + 2 CHCHC* + 3 H2(g) + 2 C2*", "steps": [{"step": "RuCp2(g) → RuCp2*", "values": "as above"}, {"step": "RuCp2* → Ru(cyclo[CCHCHCHCH])(Cp)* + H*", "values": "as above"}, {"step": "Ru(cyclo[CCHCHCHCH])(Cp)* → Ru(Cp)* + cyclo[CCHCHCHCH]*", "values": "as above"}, {"step": "Ru(Cp)* → Ru(cyclo[CCHCHCHCH])* + H*", "values": "as above"}, {"step": "Ru(cyclo[CCHCHCHCH])* → Ru* + cyclo[CCHCHCHCH]*", "values": "as above"}, {"step": "cyclo[CCHCHCHCH]* → CHCHCHCHC*", "times": "2", "values": "as above"}, {"step": "CHCHCHCHC* → CHCHCHC* + CH*", "times": "2", "values": "as above"}, {"step": "CHCHCHC* → CHCHC* + CH*", "times": "2", "values": "as above"}, {"step": "CH* → C* + H*", "times": "4", "values": "as above"}, {"step": "2 C* → C2*", "times": "2", "values": "as above"}, {"step": "2 H* → H2*", "times": "3", "values": "as above"}, {"step": "H2* → H2(g)", "times": "3", "values": "as above"}, {"step": "Ru* → Ru(s)", "values": "as above"}, {"step": "4 RuSi(s) → Ru4Si3(s) + Si*", "times": "3/4", "reaction_energy_eV": {"rev-vdW-DF2": 1.35, "r²SCAN+rVV10": 1.62, "optB88-vdW": 1.16, "RPBE": 1.5}}, {"step": "4/3 Ru(s) + Si* → 1/3 Ru4Si3(s)", "times": "3/4", "reaction_energy_eV": {"rev-vdW-DF2": -1.29, "r²SCAN+rVV10": -1.57, "RPBE": -1.47}}]}, "by_thermodynamics": {"about": "Each reactant's most favourable overall reaction by itself or with the film, whatever its rate, among the calculated solids and this network's gases, by rev-vdW-DF2's free energy at 300 °C.", "RuCp2": {"reaction": "RuCp2(g) → Ru(s) + 15/2 C(s) + 5/2 CH4(g)", "electronic energy, and free energy at 200, 300 and 400 °C with each gas at 1 bar, in eV": {"rev-vdW-DF2": [-4.56, -5.42, -5.58, -5.74], "r²SCAN+rVV10": [-4.64, -5.5, -5.66, -5.82], "optB88-vdW": [-4.73, -5.59, -5.76, -5.91], "RPBE": [-3.37, -4.23, -4.39, -4.54]}, "agreement": "The functionals agree on the sign at 300 °C, where they differ by up to 1.37 eV, or 26% of its mean size."}, "SiH3N(CH3)2": {"reaction": "1/2 RuSi(s) + SiH3N(CH3)2(g) → 1/4 Ru2Si3(s) + 1/4 Si3N4(s) + 1/2 H2(g) + 2 CH4(g)", "electronic energy, and free energy at 200, 300 and 400 °C with each gas at 1 bar, in eV": {"rev-vdW-DF2": [-3.24, -3.9, -4.04, -4.17], "r²SCAN+rVV10": [-3.5, -4.17, -4.3, -4.44], "optB88-vdW": [-3.28, -3.95, -4.08, -4.22], "RPBE": [-3.0, -3.67, -3.81, -3.94]}, "agreement": "The functionals agree on the sign at 300 °C, where they differ by up to 0.49 eV, or 12% of its mean size."}}, "decomposition_in_the_gas": {"method": "Single points in Gaussian bases in our DFT code, on PBE0-D3(BJ) structures, for the single steps that a search with the learned potential OrbMol-v2 found likeliest. Saddles have transition-state theory's rates, and bonds that break without one a ceiling, from rejoining at every collision. The rates are for 10 Pa of the vapour in 100 Pa of N2, and are forward ones alone, so less is lost where the products rejoin. Surfaces, chains and routes of several steps aren't counted, and can be far faster. Against 5 measured rates of silanes' and aluminium alkyls' eliminations at high pressure, the rates were off by a mean factor of 18.1 in ωB97M-V, 19.8 in PBE0-D3(BJ) and 86.0 in r²SCAN-D4. As free-energy barriers, in ωB97M-V, 8 differences between them of over 0.2 eV (0.68 on average) were 29% off, and 100% had the right sign. So ωB97M-V missed our pass mark (tenfold, with differences under 50% off and 85% right in sign). No transition metal's rate was checked, nor the slowing at low pressure. These rates aren't in the simulation.", "RuCp2": {"fastest_at_400_°C": "RuCp2 → Ru(cyclo[CCHCHCHCH])Cp + H", "log10 of a ceiling on the calculated channels' forward rate per second at 200, 300 and 400 °C": {"ωB97M-V": [-35.8, -26.4, -19.7], "PBE0-D3(BJ)": [-33.4, -24.4, -18.0], "r²SCAN-D4": [-32.1, -23.3, -17.1], "ωB97M(2)": [-35.1, -25.8, -19.2], "CCSD(T)": [-34.8, -25.5, -19.0]}}, "SiH3N(CH3)2": {"fastest_at_400_°C": "SiH3N(CH3)2 → SiHN(CH3)2 + H2", "log10 of the calculated channels' forward rate per second at 200, 300 and 400 °C": {"ωB97M-V": [-14.8, -9.8, -6.3], "PBE0-D3(BJ)": [-13.4, -8.7, -5.3], "r²SCAN-D4": [-12.9, -8.3, -4.9], "ωB97M(2)": [-15.8, -10.6, -7.0], "CCSD(T)": [-15.0, -10.0, -6.5]}}}}, "simulated_growth": {"about": "Simulated every 25 °C. Growth is the metal's atoms a nm² in the last cycle, and counts from 0.15. It's unlimited, as in chemical vapour deposition, if it's over 30 or if a dose of the precursor by itself still deposits over a quarter as much after 200 to 1,900 s of it, on the shared steps, which lack any traps or routes that this cycle's add. That deposit may then still be changing, by tenfold or more. What one reactant deposits otherwise is named at about that share, and etching is a net loss of the metal. Such rates assume an endless supply of gas. Self-limited growth needn't be saturated, since the cycle may clear the residues that stop a reactant by itself. A window is where growth is self-limited, the metal's share of the deposit is within 9 at.% of the film's, the precursor doesn't go on depositing with its residues, and no foreign solid is named. One is named only if it's favoured at the end of every dose (in unlimited growth, of the precursor's), among the elements and the incomplete set of compounds, nearly all binary, that were calculated. The face also has to hold over one atom a nm² of each of its foreign elements, even if only in whole ligands, so a solid may be favoured within a window too. Of several, the one that gains most for each of its atoms is named, though another may be more stable. All four functionals put every checked deposition from a halide, a carbonyl or RuO4 too far uphill, by about half of its enthalpy's mean size, so a lack of growth, or etching, may be false even where they agree.", "doubt": "Any metal from the precursor by itself grows at this compound face's rates, though it would soon cover the face, so such growth may be false. The precursor's carbon has no sink in the model's main runs, so any that stays shuts the face, and limits the growth by assumption. A lack of deposition by the precursor alone, or a window's upper end, is therefore no sign that it's stable. In the other limit, if its carbon can also become graphite with no barrier, which may be too easy, the precursor alone first goes on depositing at 350 °C in rev-vdW-DF2. Only bare C atoms and chains become graphite, so any other fragments can jam the face, and delay that by over 100 K.", "rev-vdW-DF2": {"outcomes": {"50 to 450 °C": "no growth of RuSi, with solid C favoured", "475 to 625 °C": "self-limited growth, off the film's composition, with solid C favoured", "650 °C": "no growth of RuSi, with solid C favoured"}, "°C": [100, 150, 200, 250, 300, 350, 400], "Ru in a cycle": [0, 0, 0, 0, 0, 0.017, 0.078], "Si in a cycle": [0, 0, 0, 0, 0.0058, 0.025, 0.12], "Ru from the precursor alone, with no sink for its carbon": [0, 0, 0, 0, 0.0097, 0, 0], "Ru from the precursor alone, if its residues can form solids, and its carbon graphite, with no barrier": [0, 0, 0, 0, 0.012, 0.63, 2.7], "still_changing_in_the_last_cycle": "300 and 650 °C", "C left in broken ligands by its first dose": [9.4, 9.4, 9.4, 9.4, 9.6, 10, 13], "at_400_°C_where_the_cycles_give_no_growth": {"left_on_each_nm2": {"Si*": 14, "C2*": 3.6, "CHCHC*": 0.52, "CHC*": 0.079}, "most_limiting_step": "C2H2* → C2H2(g), in the dose and purge of SiH3N(CH3)2. Its barrier on the bare face is 1.87 eV. Made ten times faster both ways, it raises the growth a few cycles later from 0.078 to 0.12, the most of 19 tried that pile up no residue. Over the last 20 of 200 more cycles the mean growth is 0.12 with that haste, and 0.078 without."}}, "r²SCAN+rVV10": {"outcomes": {"50 to 425 °C": "no growth of RuSi, with solid C favoured", "450 °C": "self-limited growth, off the film's composition, with solid C favoured", "475 to 525 °C": "self-limited growth, off the film's composition, with solid C favoured; the precursor by itself deposits more if its residues can form RuC (which is unstable to its elements at 300 °C, and so stands for an impure film)", "550 to 650 °C": "self-limited growth, off the film's composition, with solid C favoured"}, "°C": [100, 150, 200, 250, 300, 350, 400], "Ru in a cycle": [0, 0, 0, 0, 0, 0, 0.065], "Si in a cycle": [0, 0, 0, 0, 0, 0.0071, 0.098], "Ru from the precursor alone, with no sink for its carbon": [0, 0, 0, 0, 0, 0.025, 0], "Ru from the precursor alone, if its residues can form solids, and its carbon graphite, with no barrier": [0, 0, 0, 0, 0, 0.071, 1.9], "C left in broken ligands by its first dose": [9.1, 9.4, 9.4, 9.4, 9.5, 9.7, 12], "at_400_°C_where_the_cycles_give_no_growth": {"left_on_each_nm2": {"Si*": 14, "CHCHC*": 3.4, "C2*": 0.99, "CHC*": 0.28}, "most_limiting_step": "C2H2* → C2H2(g), in the dose and purge of SiH3N(CH3)2. Its barrier on the bare face is 2.08 eV. Made ten times faster both ways, it raises the growth a few cycles later from 0.065 to 0.22, the most of 26 tried that pile up no residue. Over the last 20 of 200 more cycles the mean growth is 0.22 with that haste, and 0.065 without."}}, "optB88-vdW": {"outcomes": {"50 to 650 °C": "no growth of RuSi, with solid C favoured"}, "°C": [100, 150, 200, 250, 300, 350, 400], "Ru in a cycle": [0, 0, 0, 0, 0, 0, 0], "Si in a cycle": [0, 0, 0, 0, 0.0074, 0, 0], "Ru from the precursor alone, with no sink for its carbon": [0, 0, 0, 0, 0.0057, 0.0062, 0], "Ru from the precursor alone, if its residues can form solids, and its carbon graphite, with no barrier": [0, 0, 0, 0, 0.0072, 0.2, 1.9], "C left in broken ligands by its first dose": [8.4, 9.2, 9.4, 9.4, 9.6, 11, 12], "at_400_°C_where_the_cycles_give_no_growth": {"left_on_each_nm2": {"Si*": 14, "C2*": 3.3, "CHCHC*": 1.2}, "most_limiting_step": "CHC* + H* → C2H2*, in the dose and purge of SiH3N(CH3)2. Its barrier on the bare face is 0.82 eV. Made ten times faster both ways, it raises the growth a few cycles later from 0.00014 to 0.00037, the most of 16 tried that pile up no residue. Over the last 20 of 200 more cycles the mean growth is 0.029 with that haste, and 2.7e-05 without."}}, "RPBE": {"outcomes": {"50 °C": "no growth of RuSi", "75 to 200 °C": "no growth of RuSi, with solid C favoured", "225 to 650 °C": "no growth of RuSi"}, "°C": [100, 150, 200, 250, 300, 350, 400], "Ru in a cycle": [0, 0, 0, 0, 0, 0, 0], "Si in a cycle": [0, 0, 0, 0, 0, 0, 0], "Ru from the precursor alone, with no sink for its carbon": [0, 0, 0, 0, 0, 0, 0], "Ru from the precursor alone, if its residues can form solids, and its carbon graphite, with no barrier": [0, 0, 0, 0, 0, 0, 0], "C left in broken ligands by its first dose": [0, 0, 0, 0, 0, 0, 0], "at_400_°C_where_the_cycles_give_no_growth": {"left_on_each_nm2": {"Si*": 12}, "most_limiting_step": "RuCp2* → Ru(cyclo[CCHCHCHCH])(Cp)* + H*, in the dose and purge of RuCp2. Its barrier on the bare face is 0.67 eV. Made ten times faster both ways, it raises the growth a few cycles later from 3.7e-07 to 3.7e-06, the most of 29 tried that pile up no residue. Over the last 20 of 200 more cycles the mean growth is 3.7e-06 with that haste, and 3.7e-07 without."}}, "rev-vdW-DF2, if every adsorbate crowds every other": {"50 to 125 °C": "no growth of RuSi", "150 to 375 °C": "no growth of RuSi, with solid C favoured", "400 to 425 °C": "no growth of RuSi", "450 °C": "no growth of RuSi; the precursor by itself deposits more if its residues can form RuC (which is unstable to its elements at 300 °C, and so stands for an impure film)", "475 °C": "no growth of RuSi", "500 to 650 °C": "no growth of RuSi; the precursor by itself deposits more if its residues can form RuC (which is unstable to its elements at 300 °C, and so stands for an impure film)"}}, "one_simulated_cycle": {"about": "Cycle 5 of rev-vdW-DF2's simulation at 475 °C, on each nm². Only the largest amounts are given.", "doses": [{"dose": "RuCp2", "gases_given_off_less_taken_up": {"C2H2(g)": 0.28, "RuCp2(g)": -0.17, "H2(g)": 0.094}, "left_after_its_purge": {"Si*": 14, "C2*": 4.0, "CHCHC*": 0.44}, "change_in_solids": {"Ru2Si3(s)": 0.082}}, {"dose": "SiH3N(CH3)2", "gases_given_off_less_taken_up": {"C2H2(g)": 0.55, "H2(g)": 0.41, "SiH3N(CH3)2(g)": -0.25, "CH3NCH2(g)": 0.24}, "left_after_its_purge": {"Si*": 14, "C2*": 4.1}, "change_in_solids": {}}]}, "simulated_window_up_to_400_°C": {"rev-vdW-DF2": "none", "r²SCAN+rVV10": "none", "optB88-vdW": "none", "RPBE": "none", "agreement": "No functional has one.", "rev-vdW-DF2, if every adsorbate crowds every other": "none"}}